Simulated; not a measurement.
{"formula": "Ag3NbS4", "space_group": "P-43m", "property": "effective masses", "method": {"name": "r²SCAN+rVV10 without spin–orbit coupling or phonons, as the bare bands' conductivity masses, averaged over each edge's carriers at 300 K", "program": "The DFT code and BoltzTraP2 26.3.1", "known_error": "In our tests against HSE06 with spin–orbit coupling, r²SCAN's mean masses were 8% off for the electrons of 12 semiconductors and 13% off for the holes of nine, which were mostly too light."}, "notes": ["The distance to the next band is the least at one k-point, among the states within 0.1 eV of the edge.", "Spin–orbit coupling splits a degenerate valence top, and in our tests on nine cubic crystals made the holes' density-of-states mass 1.8 times lighter.", "The remaining notes are on the crystal's structure and ground state.", "r²SCAN+rVV10 puts Cu's and Ag's filled d levels too high, so such a compound's gap is typically 0.6 to 1.1 eV too narrow, and can close."], "values": {"electron_mass_mₑ": 1.5, "electron_density_of_states_mass_mₑ": 3.1, "effective_density_of_conduction_states_at_300_K_per_cm3": 1.3e+20, "conduction_bottom_at": "X", "distance_to_the_next_conduction_band_eV": 0.31, "hole_mass_mₑ": 0.83, "hole_density_of_states_mass_mₑ": 2.1, "effective_density_of_valence_states_at_300_K_per_cm3": 7.9e+19, "valence_top_at": "R", "distance_to_the_next_valence_band_eV": 0.0}, "structure": {"cell": {"a": 5.988}, "sites": [["Ag", "3c", 0, 0.5, 0.5], ["Nb", "1b", 0.5, 0.5, 0.5], ["S", "4e", 0.2741, 0.2741, 0.2741]], "relaxed_in": "r²SCAN+rVV10", "starting_structure": "a calculated one, made by putting other elements into a structure from the Materials Project or the Crystallography Open Database and relaxing it with the learned potential PET-OMat"}, "ground_state": {"method": "r²SCAN+rVV10", "program": "dft", "energy_above_hull_meV_per_atom": 41, "magnetic_order": "none"}, "notes_on_the_results": {"notes": ["Three bands meet at the valence top."]}, "run_times": {"this_property": ["r²SCAN+rVV10 single point with band energies, 2 runs (8 atoms, 54 k-points): 13 s (bands at 19 k-points) and 28 s (bands at 71 k-points) on 4 vCPUs (AMD EPYC).", "r²SCAN+rVV10 single point with band energies, 4 runs (8 atoms, 54 k-points): from 13 s (bands at 320 k-points) to 18 s (bands at 227 k-points) on 16 vCPUs (AMD EPYC), summing to 61 s.", "BoltzTraP2, band interpolation and Boltzmann transport (8 atoms, 6 bands, 383 irreducible k-points): 9 s on 4 vCPUs (AMD EPYC).", "Together these used 20 vCPU-minutes."]}}